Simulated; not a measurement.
{"formula": "BaSrOTe", "space_group": "Cmcm", "property": "electric field gradients and quadrupole couplings", "method": {"name": "r²SCAN+rVV10", "program": "dft", "known_error": "In our tests on 74 crystals, 83 quadrupole couplings of various elements lay typically 10% from the measured ones, and within 25% four times in five, though small ones can be far off."}, "notes": ["The gradients are for atoms at rest. Vzz is the tensor's principal value of largest size. A coupling is the size of eQVzz/h, for the isotope's tabulated quadrupole moment Q (Stone, IAEA, INDC(NDS)-0833, 2021).", "Spin–orbit coupling is left out, which can move the gradients at and beside Te. In our tests it moved some heavy elements' by next to nothing, and Bi's in Bi₂Se₃ by over half.", "The remaining notes are on the crystal's structure and ground state.", "The gap in r²SCAN+rVV10 is typically 20 to 30% too narrow, by our tests."], "caution": "Some of these results are doubtful; see the notes after them.", "structure": {"cell": {"a": 4.48, "b": 14.943, "c": 7.255}, "sites": [["Ba", "4c", 0, 0.3134, 0.25], ["Sr", "4a", 0, 0, 0], ["O", "4c", 0, 0.8941, 0.25], ["Te", "4c", 0, 0.6205, 0.25]], "relaxed_in": "r²SCAN+rVV10", "starting_structure": "a calculated one from the Open Quantum Materials Database"}, "values": {"sites": {"Ba": {"Vzz_1e21_V_per_m2": -23.4, "asymmetry": 0.57, "isotope": "137Ba", "quadrupole_coupling_size_MHz": 134, "highest_NQR_line_MHz": 70.4}, "Sr": {"Vzz_1e21_V_per_m2": -18.7, "asymmetry": 0.12, "isotope": "87Sr", "quadrupole_coupling_size_MHz": 138, "highest_NQR_line_MHz": 23.0}, "O": {"Vzz_1e21_V_per_m2": -0.74, "asymmetry": 0.53, "Vzz_axis": "along b", "isotope": "17O", "quadrupole_coupling_size_MHz": 0.457, "highest_NQR_line_MHz": 0.131}, "Te": {"Vzz_1e21_V_per_m2": 6.69, "asymmetry": 0.99}}}, "ground_state": {"method": "r²SCAN+rVV10", "program": "dft", "energy_above_hull_meV_per_atom": 96, "magnetic_order": "none"}, "notes_on_the_results": {"notes": ["By Löwdin's projections, O's p orbital along the axis of Vzz holds 1.68 electrons, and the two across it 1.66 each on average. These counts move charge from anions to cations, so they compare only between sites with like neighbours, and to about 0.03 electron. In our tests an imbalance of under 0.2 electron followed the gradient poorly.", "Where the asymmetry is near 1, Vzz's sign and axis say little.", "The remaining notes are on the crystal's structure and ground state.", "The crystal's relaxation began in space group Pnma with 16 atoms in the primitive cell, and ended within 0.03 Å of the higher symmetry of space group Cmcm."]}, "run_times": {"this_property": ["r²SCAN+rVV10 single point with electric field gradients (8 atoms, 160 k-points): 19 s on 4 vCPUs (Intel Xeon).", "r²SCAN+rVV10 single point (8 atoms, 160 k-points): 26 s on 4 vCPUs (Intel Xeon).", "Together these used 3.0 vCPU-minutes."]}}